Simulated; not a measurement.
{"formula": "CuMnCl5", "space_group": "C2/c", "property": "electric field gradients and quadrupole couplings", "method": {"name": "r²SCAN+U+rVV10 (U = 3 eV on Cu and 1.7 eV on Mn)", "program": "dft", "known_error": "In our tests on 74 crystals, none a known magnet or with a U, 83 quadrupole couplings lay typically 10% from the measured ones, but small ones can be far off, and in four salts with nearly degenerate d orbitals Fe's Mössbauer splittings were mostly 1.6 to 3 times too large."}, "notes": ["The gradients are for atoms at rest. Vzz is the tensor's principal value of largest size. A coupling is the size of eQVzz/h, for the isotope's tabulated quadrupole moment Q (Stone, IAEA, INDC(NDS)-0833, 2021). A site's number counts its element's sites in the structure's order.", "The gradients are those of the magnetic state, whose order, uneven filling of the orbitals or slight distortion can give a site a gradient or an asymmetry that the structure's symmetry forbids. Where it makes a site's atoms differ, the largest is given. An NQR line leaves out the hyperfine field of that order, which would split it.", "The remaining notes are on the crystal's structure and ground state.", "In our tests on five chlorides and bromides, the gap in r²SCAN with a U was up to 1.5 eV too narrow.", "r²SCAN+U+rVV10 can choose the wrong magnetic order, or give one to a crystal that really has none.", "Where Cu is beyond divalent, the gap and the moments can be false: r²SCAN with a U gave both to LaCuO₃, whose films are paramagnetic metals (Wang et al., arXiv:2504.07369, 2025)."], "caution": "The crystal's structure or ground state is in some doubt; see the notes after the results.", "structure": {"cell": {"a": 6.565, "b": 11.577, "c": 8.913, "beta": 110.61}, "sites": [["Cu", "4e", 0, 0.2317, 0.25], ["Mn", "4c", 0.25, 0.25, 0], ["Cl", "4e", 0, 0.8342, 0.25], ["Cl", "8f", 0.0361, 0.3591, 0.4472], ["Cl", "8f", 0.1654, 0.1013, 0.1382]], "relaxed_in": "r²SCAN+U+rVV10 (U = 3 eV on Cu and 1.7 eV on Mn)", "starting_structure": "a calculated one from the Alexandria database"}, "values": {"sites": {"Cu": {"Vzz_1e21_V_per_m2": -13.5, "asymmetry": 0.04, "Vzz_axis": "at 75° to its shortest bond (to Cl)", "isotope": "63Cu", "quadrupole_coupling_size_MHz": 71.7, "highest_NQR_line_MHz": 35.9}, "Mn": {"Vzz_1e21_V_per_m2": 4.33, "asymmetry": 0.22, "isotope": "55Mn", "quadrupole_coupling_size_MHz": 34.5, "highest_NQR_line_MHz": 10.3}, "Cl1": {"Vzz_1e21_V_per_m2": 14.8, "asymmetry": 0.39, "isotope": "35Cl", "quadrupole_coupling_size_MHz": 29.2, "highest_NQR_line_MHz": 15.0}, "Cl2": {"Vzz_1e21_V_per_m2": -13.0, "asymmetry": 0.43, "isotope": "35Cl", "quadrupole_coupling_size_MHz": 25.6, "highest_NQR_line_MHz": 13.2}, "Cl3": {"Vzz_1e21_V_per_m2": -15.4, "asymmetry": 0.47, "isotope": "35Cl", "quadrupole_coupling_size_MHz": 30.5, "highest_NQR_line_MHz": 15.8}}}, "ground_state": {"method": "r²SCAN+U+rVV10", "program": "dft", "energy_above_hull_meV_per_atom": 60, "magnetic_order": "ferrimagnetic", "kind_of_order_is_decided_in_this_method": false}, "notes_on_the_results": {"notes": ["By Löwdin's projections, Cu's d orbitals hold 9.42 electrons, and dxy + dx²−y² − (dxz + dyz)/2 − dz² is −0.53, with z along the axis of Vzz. These counts move charge from anions to cations, so they compare only between sites with like neighbours, and to about 0.03 electron. A positive imbalance makes Vzz more positive, but uneven p orbitals, which aren't counted, often outweigh it.", "The remaining notes are on the crystal's structure and ground state.", "The magnetic order is undecided, since the lowest states are too close to rank with confidence.", "The electrons with a U may settle in several states, and this is the lowest that a search found in this cell."]}, "run_times": {"this_property": ["r²SCAN+U+rVV10 single point with electric field gradients, 2 runs (14 atoms, spin-polarised): 71 s (320 k-points) and 1.9 min (640 k-points) on 16 vCPUs (Intel Xeon).", "r²SCAN+U+rVV10 single point (14 atoms, 320 k-points, spin-polarised): 84 s on 16 vCPUs (Intel Xeon).", "Together these used 71 vCPU-minutes."]}}